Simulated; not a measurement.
{"formula": "Cs2CoF6", "space_group": "Fm-3m", "property": "effective masses", "method": {"name": "r²SCAN+U without spin–orbit coupling or phonons, as the bare bands' conductivity masses, averaged over each edge's carriers at 300 K", "program": "The DFT code and BoltzTraP2 26.3.1"}, "notes": ["The distance to the next band is the least at one k-point, among the states within 0.1 eV of the edge.", "The masses are averaged over magnetic domains.", "A density-of-states mass is that of one band with both spins which would hold as many carriers.", "The moments are held in their order, which a real crystal may have lost at 300 K. Another order, even of nearly the same energy, can halve or double a heavy mass.", "Values are capped at 50 mₑ. A heavier mass is only rough, and the interpolation's noise can make it far too light.", "These masses can depend strongly on the U, and with the same U two codes differed by a quarter in one of our tests. Real carriers in such a crystal may hop as small polarons, which are left out.", "Coordinates of k are in the reciprocal axes of the conventional cell.", "The remaining notes are on the crystal's structure and ground state.", "In our tests on five chlorides and bromides, the gap in r²SCAN with a U was up to 1.5 eV too narrow. We have tested no fluoride, whose gap may be several eV too narrow.", "r²SCAN+U can choose the wrong magnetic order, or give one to a crystal that really has none."], "caution": "Some of these results are doubtful; see the notes after them.", "values": {"electron_mass_mₑ": "over 50", "electron_density_of_states_mass_mₑ": 22, "effective_density_of_conduction_states_at_300_K_per_cm3": 2.6e+21, "conduction_bottom_at": "L", "distance_to_the_next_conduction_band_of_its_spin_eV": 1.11, "distance_to_the_conduction_bottom_of_the_other_spin_eV": 0.44, "hole_mass_mₑ": 8.3, "hole_density_of_states_mass_mₑ": 6.7, "effective_density_of_valence_states_at_300_K_per_cm3": 4.4e+20, "valence_top_at": "Γ", "distance_to_the_next_valence_band_of_its_spin_eV": 0.0, "distance_to_the_valence_top_of_the_other_spin_eV": 0.38}, "structure": {"cell": {"a": 8.906}, "sites": [["Cs", "8c", 0.25, 0.25, 0.25], ["Co", "4a", 0, 0, 0], ["F", "24e", 0.2012, 0, 0]], "relaxed_in": "r²SCAN+U (U = 2.3 eV on Co)", "starting_structure": "a measured one from the Crystallography Open Database"}, "ground_state": {"method": "r²SCAN+U", "program": "dft", "energy_above_hull_meV_per_atom": 0, "magnetic_order": "ferromagnetic", "kind_of_order_is_decided_in_this_method": false}, "notes_on_the_results": {"notes": ["Electrons, whose edge lies at L: 130 mₑ in all directions. Their density-of-states mass, that of one band with both spins which would hold as many carriers as all their valleys do, is 21.9 mₑ. At the edge's own wavevector, the next band of its spin lies 1.25 eV higher. Among the states within 0.1 eV of the edge, that vertical distance falls to about 1.11 eV. The other spin's edge lies about 0.44 eV higher.", "Two bands of one spin meet at the valence top.", "HSE06 puts the conduction bottom near k = (0.7, 0.5, 0.3), so the electrons' masses may differ from these.", "The gap of these bands, 2.26 eV, is well under HSE06's, 3.82, but HSE06 can overstate the gaps of such compounds, so either may be the nearer.", "The remaining notes are on the crystal's structure and ground state.", "The magnetic order is undecided, since the lowest states are too close to rank with confidence.", "The gap depends on the order: in r²SCAN+U and on the same k-points, another state, with opposed spins and no net moment, has a gap that is 0.06 eV wider."], "on_the_method": {"known_error": "We have no test on magnets or on bands as narrow as its electrons' and holes', whose masses depend strongly on the functional and the U, and whose real carriers often hop as small polarons."}}, "run_times": {"this_property": ["r²SCAN+U single point with band energies, 4 runs (9 atoms, 6×6×6 k-mesh, spin-polarised): from 8 s (bands at 44 k-points) to 19 s (bands at 320 k-points) on 16 vCPUs (AMD EPYC), summing to 56 s.", "BoltzTraP2, band interpolation and Boltzmann transport (9 atoms, 6 bands, 122 irreducible k-points): 6 s on 4 vCPUs (AMD EPYC).", "Together these used 15 vCPU-minutes."]}}